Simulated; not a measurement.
{"formula": "Ag3PS4", "space_group": "P-43n", "property": "lattice thermal conductivity", "of": {"temperature_K": 300}, "method": {"name": "harmonic phonons by finite displacements in r²SCAN", "program": "Our DFT code for the forces and phonopy 4.13 for the interpolation, with our own scripts for the force constants and sums", "known_error": "In our tests of r²SCAN, 11 of 136 crystals with a measured structure had an imaginary mode, and in 7 crystals whose lowest mode was at 20i to 73i cm⁻¹, VASP's lay within 9 cm⁻¹ of it."}, "notes": ["The remaining notes are on the crystal's structure and ground state.", "r²SCAN puts Cu's and Ag's filled d levels too high, so such a compound's gap is typically 0.6 to 1.1 eV too narrow, and can close."], "caution": "Some of these results are doubtful; see the notes after them.", "values": {"conductivity_W_per_m_K": null}, "structure": {"cell": {"a": 6.926}, "sites": [["Ag", "6c", 0.25, 0.5, 0], ["P", "2a", 0, 0, 0], ["S", "8e", 0.1718, 0.1718, 0.1718]], "relaxed_in": "r²SCAN", "starting_structure": "a calculated one from the Open Quantum Materials Database"}, "ground_state": {"method": "r²SCAN", "program": "our DFT code", "energy_above_hull_meV_per_atom": 27, "magnetic_order": "none"}, "notes_on_the_results": {"notes": ["No conductivity was calculated, since the Boltzmann equation needs every phonon to be real.", "There are imaginary modes at 1 of the 4 wavevectors that were calculated. The lowest calculated mode is 9i cm⁻¹ at Γ. It has 100% of its kinetic energy on Ag. Ag moves furthest. So the crystal would probably distort at 0 K, unless zero-point motion prevents it. Heat can make such a structure stable, which harmonic phonons can't show.", "The remaining notes are on the crystal's structure and ground state.", "The crystal lies 27 meV per atom above another structure of this formula, a measured one (COD 1510028) in space group Pmn2_1."]}, "run_times": {"this_property": ["Our DFT code, r²SCAN single point (16 atoms, 128 k-points): 36 s on 4 vCPUs (AMD EPYC).", "Our DFT code, r²SCAN single point, 22 runs: from 19 s (16 atoms, 128 k-points) to 69 s (32 atoms, 64 k-points) on 16 vCPUs (AMD EPYC), summing to 15 min.", "Our DFT code, r²SCAN DFPT permittivity and Born charges with their ground state (16 atoms, 5×5×5 k-mesh, further k-points of its own for the field's response): 48 s on 16 vCPUs (AMD EPYC).", "phonopy, phonon spectrum and thermal properties from given force constants (16 atoms): 2 s on 4 vCPUs (AMD EPYC).", "phonopy, phonon density of states from given force constants (16 atoms): 1 s on 4 vCPUs (AMD EPYC).", "Together these used 4.4 vCPU-hours."]}}